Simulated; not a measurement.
{"formula": "Li2MnHf2Se6", "space_group": "C2/m", "property": "effective masses", "method": {"name": "r²SCAN without spin–orbit coupling or phonons, as the bare bands' conductivity masses, averaged over each edge's carriers at 300 K", "program": "The DFT code and BoltzTraP2 26.3.1", "known_error": "We have no test on magnets, whose masses depend strongly on the functional."}, "notes": ["A carrier's mass is the harmonic mean over directions.", "The distance to the next band is the least at one k-point, among the states within 0.1 eV of the edge.", "The masses are averaged over magnetic domains.", "The moments are held in their order, which a real crystal may have lost at 300 K. Another order, even of nearly the same energy, can halve or double a heavy mass.", "The remaining notes are on the crystal's structure and ground state.", "r²SCAN can choose the wrong magnetic order, or give one to a crystal that really has none."], "caution": "The crystal's structure or ground state is in some doubt; see the notes after the results.", "values": {"electron_mass_mₑ": 0.7, "electron_masses_by_direction_mₑ": {"along b": 0.49, "at 16° from the normal to the bc plane": 0.64, "at 16° from c": 1.4}, "electron_density_of_states_mass_mₑ": 1.2, "effective_density_of_conduction_states_at_300_K_per_cm3": 3.1e+19, "distance_to_the_next_conduction_band_of_its_spin_eV": 0.01, "hole_mass_mₑ": 2.3, "hole_masses_by_direction_mₑ": {"along b": 1.5, "at 11° from the normal to the bc plane": 1.9, "at 11° from c": 7.1}, "hole_density_of_states_mass_mₑ": 3.3, "effective_density_of_valence_states_at_300_K_per_cm3": 1.5e+20, "distance_to_the_next_valence_band_of_its_spin_eV": 0.09}, "structure": {"cell": {"a": 6.575, "b": 11.53, "c": 6.821, "beta": 108.74}, "sites": [["Li", "4g", 0, 0.1675, 0], ["Mn", "2c", 0, 0, 0.5], ["Hf", "4h", 0, 0.3339, 0.5], ["Se", "4i", 0.2569, 0, 0.2631], ["Se", "8j", 0.2488, 0.1713, 0.7392]], "relaxed_in": "r²SCAN", "starting_structure": "a calculated one from the Alexandria database"}, "ground_state": {"method": "r²SCAN", "program": "dft", "energy_above_hull_meV_per_atom": 15, "magnetic_order": "antiferromagnetic"}, "notes_on_the_results": {"notes": ["The magnetic cell is twice as large as the crystal's primitive cell. That folds the bands, so the next band can be the same one, brought from another wavevector.", "The remaining notes are on the crystal's structure and ground state.", "Without a U, the gap in r²SCAN of a compound with moments on an open d shell can be several times too narrow."]}, "run_times": {"this_property": ["r²SCAN single point with band energies, 5 runs (22 atoms, 90 k-points, spin-polarised): from 59 s (bands at 289 k-points) to 3.5 min (bands at 320 k-points) on 16 vCPUs, summing to 9.9 min.", "BoltzTraP2, band interpolation and Boltzmann transport (22 atoms, 14 bands, 583 irreducible k-points): 7 s on 4 vCPUs (AMD EPYC).", "Together these used 2.6 vCPU-hours."]}}